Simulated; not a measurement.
{"formula": "KTi2H2F11", "space_group": "P-1", "property": "effective masses", "method": {"name": "r²SCAN without spin–orbit coupling or phonons, as the bare bands' conductivity masses, averaged over each edge's carriers at 300 K", "program": "The DFT code and BoltzTraP2 26.3.1"}, "notes": ["A carrier's mass is the harmonic mean over directions.", "The distance to the next band is the least at one k-point, among the states within 0.1 eV of the edge.", "A density-of-states mass gives the effective density of states at 300 K, and can lie under the conductivity mass where a band isn't parabolic.", "Values are capped at 50 mₑ. A heavier mass is only rough, and the interpolation's noise can make it far too light.", "Coordinates of k are in the reciprocal axes of the conventional cell.", "The remaining notes are on the crystal's structure and ground state.", "The gap of a halide in r²SCAN is typically 25 to 35% too narrow, by our tests."], "caution": "Some of these results are doubtful; see the notes after them.", "values": {"electron_mass_mₑ": "over 50", "electron_masses_by_direction_mₑ": {"at 23° from [10−1]": "over 50", "at 12° from c": "over 50", "at 5° from the normal to the ac plane": "over 50"}, "electron_density_of_states_mass_mₑ": 31, "effective_density_of_conduction_states_at_300_K_per_cm3": 4.3e+21, "conduction_bottom_at": "Γ", "distance_to_the_next_conduction_band_eV": 0.0, "hole_mass_mₑ": "over 50", "hole_masses_by_direction_mₑ": {"at 16° from b": "over 50", "at 18° from [1−11]": "over 50", "at 16° from the normal to the bc plane": "over 50"}, "hole_density_of_states_mass_mₑ": 22, "effective_density_of_valence_states_at_300_K_per_cm3": 2.6e+21, "valence_top_at": "zone-boundary point k = (0.5, 0.5, 0)", "distance_to_the_next_valence_band_eV": 0.01}, "structure": {"cell": {"a": 10.143, "b": 10.292, "c": 10.597, "alpha": 79.69, "beta": 65.08, "gamma": 61.03}, "sites": [["K", "2i", 0.1777, 0.086, 0.453], ["K", "2i", 0.2615, 0.1598, 0.793], ["Ti", "2i", 0.1945, 0.5932, 0.8903], ["Ti", "2i", 0.1979, 0.8519, 0.1215], ["Ti", "2i", 0.3485, 0.2508, 0.1156], ["Ti", "2i", 0.3581, 0.5034, 0.3431], ["H", "2i", 0.138, 0.3984, 0.5597], ["H", "2i", 0.126, 0.8171, 0.6441], ["H", "2i", 0.4302, 0.8507, 0.6018], ["H", "2i", 0.4416, 0.7366, 0.3833], ["F", "2i", -0.0095, 0.8955, 0.2321], ["F", "2i", 0.017, 0.3461, 0.0076], ["F", "2i", 0.1018, 0.8627, 0.5649], ["F", "2i", 0.1415, 0.306, 0.5963], ["F", "2i", 0.1489, 0.2844, 0.2394], ["F", "2i", 0.1584, 0.5351, 0.4763], ["F", "2i", 0.1638, 0.9837, 0.991], ["F", "2i", 0.1705, 0.7471, 0.7723], ["F", "2i", 0.1999, 0.7065, 0.0192], ["F", "2i", 0.2223, 0.9563, 0.2193], ["F", "2i", 0.2266, 0.4657, 0.7745], ["F", "2i", 0.2556, 0.4298, 0.0142], ["F", "2i", 0.2623, 0.6793, 0.2487], ["F", "2i", 0.3345, 0.4027, 0.2228], ["F", "2i", 0.3663, 0.1397, 0.9939], ["F", "2i", 0.3622, 0.9548, 0.6086], ["F", "2i", 0.3965, 0.6056, 0.4343], ["F", "2i", 0.4344, 0.5312, 0.8083], ["F", "2i", 0.4371, 0.7554, 0.0093], ["F", "2i", 0.4486, 0.109, 0.2164], ["F", "2i", 0.4604, 0.3233, 0.4109], ["F", "2i", 0.4599, 0.821, 0.3512]], "relaxed_in": "r²SCAN", "starting_structure": "a calculated one from the Materials Project"}, "ground_state": {"method": "r²SCAN", "program": "dft", "energy_above_hull_meV_per_atom": 0, "magnetic_order": "none"}, "notes_on_the_results": {"notes": ["The conduction band comes within 0.02 eV of its bottom at the zone-boundary point k = (0.5, 0.5, 0) too.", "Electrons, whose edge lies at Γ: 760 mₑ at 23° from [10−1], 1500 at 12° from c and 2900 at 5° from the normal to the ac plane, with a harmonic mean of 1300. Their band comes within 0.02 eV of that edge at the zone-boundary point k = (0.5, 0.5, 0), where the gap counts as direct. Their density-of-states mass, with all bands and valleys, is 30.9 mₑ. At the edge's own wavevector, the next band lies 0.01 eV higher. Among the states within 0.1 eV of the edge, that vertical distance falls to zero.", "Holes, whose edge lies at the zone-boundary point k = (0.5, 0.5, 0): 140 mₑ at 16° from b, 290 at 18° from [1−11] and 550 at 16° from the normal to the bc plane, with a harmonic mean of 240. Their density-of-states mass, with all bands and valleys, is 22.1 mₑ. At the edge's own wavevector, the next band lies 0.03 eV lower. Among the states within 0.1 eV of the edge, that vertical distance falls to about 0.01 eV.", "The interpolation failed our checks on a uniform k-mesh of 64 points, so these masses are from one of 180, with any finer points near the band edges.", "A check of the slopes at some points suggests that the interpolation makes the electrons about 9% too heavy."], "on_the_method": {"known_error": "We have no test on bands as narrow as its electrons' and holes', whose masses depend strongly on the functional, and whose real carriers often hop as small polarons."}}, "run_times": {"this_property": ["r²SCAN single point with band energies, 14 runs (64 atoms, 18 k-points): from 19 s (bands at 2 k-points) to 2.4 min (bands at 160 k-points) on 16 vCPUs (AMD EPYC), summing to 19 min.", "BoltzTraP2, band interpolation and Boltzmann transport, 2 runs (64 atoms, 42 bands): 9 s (112 irreducible k-points) and 10 s (36 irreducible k-points) on 4 vCPUs (AMD EPYC).", "Together these used 5.0 vCPU-hours."]}}